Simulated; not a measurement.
{"material": "amorphous Hf₅₂Lu₄₈ oxide", "family": "amorphous high-κ oxides", "design": {"base": "Hf", "second": "Lu", "second_percent": 48, "third": null, "third_percent": 0, "fourth": null, "fourth_percent": 0, "nitrogen": 0}, "nominal_atomic_percent": {"Hf": 18.84, "Lu": 17.39, "O": 63.77}, "method": "One cell of this glass, which learned potentials quenched from the melt and DFT then relaxed. One cell's values scatter about the glass's. Springs kept the hot anions from pairing. So fast a quench leaves more disorder than a real glass has, and the composition may really crystallise or unmix. VASP then calculated the cells in r²SCAN+rVV10 at one k-point, without spin. A cell counts as relaxed if no force is over 0.15 eV/Å. A learned potential proposes how the ions follow a strain or a field, and directions in which it slides are pinned. That can leave one cell's modulus a fifth too high. The moduli are Voigt's averages, an upper bound. Neighbours are counted within 1.32 times the cation's usual distance to its three nearest anions, and their means are over the cations. The mean bond length averages each kind of bond's median. The formation energy is from the elements' crystals and molecules, whose runs had their own cutoff and k-meshes, with no correction. The electrons' responses are plain r²SCAN's. The spectrum is of independent electrons on a finer mesh, with the empty bands raised by HSE06's shift. Tauc's line is fitted where α is 30,000 to 200,000 per cm, and no gap is given where it ends well below the cells' lowest transitions. The index is at 633 nm, from ε∞ in a finite field, with that spectrum's dispersion.", "check_against_measurements": {"summary": "Against measurements on dense films and bulk glasses of oxides and oxynitrides, this method's mean error, and its root-mean-square error in a change, were: density 1% low and 5% (45 cases); Young's modulus 18% low and 21% (29 cases); index 1% high and 3% (34 cases); dielectric constant κ 3% low and 37% (76 cases); Tauc gap 13% low and 23% (31 cases, and 1 with no value). Over amorphous materials of all sorts, they were 1% high and 2% for 50 bond lengths, and 1% high and 13% for 53 coordination numbers. No formation energy or thermal conductivity was compared.", "properties": {"density": {"bar": "met", "least_change_taken_as_resolved": "12%"}, "Young's modulus": {"bar": "missed, with an error in a change of 21% (23% among films), against a bar of 11% and 64% for predicting no change", "least_change_taken_as_resolved": "26%"}, "refractive index": {"bar": "missed, with an error in a change of 4.1% among films, against a bar of 3.5% and 19% for predicting no change", "least_change_taken_as_resolved": "7%"}, "dielectric constant κ": {"bar": "missed, with an error in a change of 37% (45% among films), against a bar of 15% and 90% for predicting no change", "least_change_taken_as_resolved": "57%"}, "Tauc gap": {"bar": "missed, with an error in a change of 23%, against a bar of 9% and 39% for predicting no change", "least_change_taken_as_resolved": "26%"}, "mean bond length": {"bar": "missed, with an error in a change of 2.7% among films, against a bar of 2% and 22% for predicting no change", "least_change_taken_as_resolved": "4%"}, "mean coordination number": {"bar": "missed, with an error in a change of 13% (15% among films), against a bar of 10% and 69% for predicting no change", "least_change_taken_as_resolved": "17%"}}}, "atoms_in_the_cell": {"Hf": 19, "Lu": 18, "O": 65}, "density_g_per_cm3": 9.186, "youngs_modulus_gpa": 127.096, "mean_coordination": 6.162, "mean_bond_length_angstrom": 2.167, "formation_energy_ev_per_atom": -3.752, "static_dielectric_constant": 15.634, "refractive_index": 2.012, "tauc_gap_ev": 5.494, "bulk_modulus_gpa": 104.831, "shear_modulus_gpa": 48.961, "electronic_dielectric_constant": 3.936, "hse06_gap_between_levels_at_gamma_ev": 5.259, "failures": [], "structure_from_the_learned_potential": {"cubic_cell_side_angstrom": 11.132, "positions_angstrom": {"Hf": [[2.321, 2.619, 7.075], [8.672, 8.6, 0.5], [6.387, 8.267, 6.03], [7.172, 3.468, 0.271], [6.156, 8.852, 9.814], [2.714, 6.78, 2.167], [4.093, 1.229, 2.034], [6.986, 0.259, 1.261], [7.907, 4.816, 5.588], [9.766, 5.144, 10.911], [10.592, 6.536, 3.453], [2.782, 8.163, 8.862], [10.733, 8.258, 9.48], [2.13, 5.182, 10.0], [8.633, 9.439, 3.855], [6.8, 1.602, 4.607], [7.996, 6.385, 8.543], [1.609, 4.007, 4.052], [9.58, 3.409, 8.242]], "Lu": [[7.349, 6.199, 2.462], [0.31, 5.922, 7.026], [0.695, 0.42, 8.924], [9.605, 3.193, 2.786], [3.08, 8.409, 5.547], [10.716, 9.414, 6.128], [10.11, 1.561, 5.923], [5.329, 5.815, 10.623], [4.474, 11.095, 7.158], [7.869, 10.892, 7.64], [4.224, 2.055, 9.967], [1.83, 0.572, 4.344], [6.279, 2.767, 7.78], [1.418, 2.64, 0.865], [4.836, 4.197, 4.044], [3.758, 5.463, 7.099], [10.082, 0.535, 0.814], [5.119, 9.527, 3.272]], "O": [[5.191, 10.632, 1.459], [3.472, 10.983, 3.3], [8.333, 1.856, 1.33], [6.979, 11.07, 3.434], [5.792, 1.867, 0.657], [3.127, 1.166, 5.908], [0.258, 1.436, 10.645], [6.46, 5.464, 4.186], [9.962, 10.947, 4.633], [7.688, 4.439, 7.739], [7.383, 10.306, 10.736], [10.142, 10.925, 7.545], [1.738, 4.531, 8.031], [8.696, 4.568, 1.416], [8.489, 8.244, 9.396], [1.198, 9.461, 9.107], [0.205, 4.446, 2.68], [7.721, 6.671, 6.474], [9.955, 5.436, 8.836], [0.74, 5.78, 4.885], [6.142, 6.999, 8.943], [10.069, 8.123, 4.561], [1.156, 6.962, 9.594], [6.033, 4.815, 1.351], [6.378, 0.781, 6.311], [8.941, 3.242, 10.166], [4.827, 6.977, 6.07], [3.104, 5.106, 3.1], [3.714, 6.162, 9.073], [1.468, 9.83, 5.298], [3.107, 4.058, 5.523], [5.407, 2.282, 3.34], [4.241, 8.839, 10.069], [6.723, 7.786, 0.52], [5.668, 0.92, 8.772], [3.342, 9.376, 7.447], [8.123, 9.567, 5.926], [2.661, 1.205, 8.523], [6.871, 8.296, 3.947], [5.864, 3.695, 9.87], [8.726, 10.199, 1.862], [0.491, 4.41, 10.983], [10.211, 9.785, 10.79], [2.984, 1.18, 0.442], [3.065, 3.662, 10.807], [8.598, 2.499, 4.558], [4.949, 9.632, 5.398], [3.671, 8.008, 3.346], [11.058, 1.663, 2.257], [10.038, 7.116, 11.121], [9.004, 5.291, 3.886], [0.166, 2.279, 7.757], [4.151, 3.29, 7.819], [2.556, 2.451, 2.903], [8.472, 1.898, 7.479], [7.714, 5.504, 10.381], [8.976, 7.673, 2.34], [3.303, 6.31, 0.382], [0.853, 2.442, 5.18], [10.494, 7.786, 7.529], [2.219, 7.045, 6.996], [6.262, 9.44, 7.839], [0.844, 7.239, 2.23], [6.294, 3.425, 5.656], [9.863, 4.294, 6.38]]}}, "structure_relaxed_by_dft": {"cubic_cell_side_angstrom": 11.107, "positions_angstrom": {"Hf": [[2.305, 2.603, 7.026], [8.646, 8.559, 0.497], [6.371, 8.26, 6.025], [7.176, 3.449, 0.264], [6.118, 8.821, 9.815], [2.681, 6.824, 2.134], [4.109, 1.23, 2.003], [7.007, 0.252, 1.246], [7.875, 4.81, 5.573], [9.738, 5.127, 10.904], [10.539, 6.536, 3.43], [2.768, 8.143, 8.835], [10.703, 8.24, 9.464], [2.11, 5.168, 9.944], [8.607, 9.413, 3.873], [6.79, 1.589, 4.598], [7.981, 6.373, 8.526], [1.613, 4.043, 4.04], [9.563, 3.405, 8.239]], "Lu": [[7.311, 6.189, 2.443], [0.282, 5.903, 7.001], [0.685, 0.443, 8.958], [9.614, 3.16, 2.798], [3.057, 8.414, 5.511], [10.685, 9.391, 6.148], [10.077, 1.563, 5.922], [5.286, 5.75, 10.594], [4.434, 11.094, 7.125], [7.831, 10.869, 7.699], [4.216, 2.055, 9.924], [1.734, 0.595, 4.219], [6.267, 2.765, 7.747], [1.448, 2.699, 0.9], [4.817, 4.168, 3.963], [3.747, 5.455, 7.053], [10.159, 0.449, 0.954], [5.124, 9.528, 3.271]], "O": [[5.21, 10.607, 1.434], [3.436, 10.967, 3.248], [8.4, 1.827, 1.349], [6.99, 11.032, 3.431], [5.82, 1.854, 0.634], [3.078, 1.162, 5.843], [0.234, 1.461, 10.703], [6.436, 5.462, 4.186], [9.939, 10.92, 4.618], [7.673, 4.439, 7.721], [7.384, 10.271, 10.694], [10.114, 10.914, 7.567], [1.724, 4.517, 7.986], [8.674, 4.542, 1.43], [8.468, 8.219, 9.405], [1.179, 9.442, 9.042], [0.246, 4.407, 2.593], [7.701, 6.664, 6.466], [9.924, 5.419, 8.827], [0.713, 5.762, 4.851], [6.125, 6.971, 8.952], [10.043, 8.09, 4.572], [1.142, 6.942, 9.559], [5.999, 4.763, 1.369], [6.367, 0.776, 6.297], [8.917, 3.232, 10.15], [4.816, 6.975, 6.04], [3.073, 5.178, 3.102], [3.694, 6.161, 9.031], [1.443, 9.835, 5.255], [3.111, 4.042, 5.49], [5.442, 2.246, 3.292], [4.205, 8.812, 10.067], [6.697, 7.757, 0.551], [5.695, 0.9, 8.764], [3.341, 9.347, 7.429], [8.105, 9.557, 5.93], [2.667, 1.181, 8.48], [6.859, 8.263, 3.943], [5.868, 3.677, 9.83], [8.693, 10.136, 1.874], [0.488, 4.388, 10.92], [10.212, 9.753, 10.797], [2.971, 1.198, 0.422], [3.114, 3.711, 10.8], [8.576, 2.493, 4.56], [4.941, 9.643, 5.394], [3.652, 8.026, 3.325], [0.074, 1.567, 2.416], [10.021, 7.089, 11.101], [8.995, 5.242, 3.878], [0.175, 2.273, 7.756], [4.131, 3.268, 7.798], [2.652, 2.532, 2.885], [8.444, 1.903, 7.479], [7.7, 5.482, 10.378], [8.97, 7.63, 2.335], [3.257, 6.326, 0.355], [0.834, 2.483, 5.165], [10.4, 7.746, 7.524], [2.187, 7.036, 6.952], [6.233, 9.387, 7.838], [0.811, 7.269, 2.222], [6.264, 3.415, 5.625], [9.836, 4.266, 6.366]]}}, "run_times": ["melt and quench on the learned potential PET-MAD-S 1.6 (with VASP's single points, to correct its pressure), 6 runs (97 to 102 atoms): 7,637 to 10,119 s each on 4 vCPUs (AMD EPYC).", "r²SCAN+rVV10 relaxation in VASP, 6 runs (97 to 102 atoms): 1,238 to 6,608 s each on 16 vCPUs (AMD EPYC, Intel Xeon).", "r²SCAN response to a field in VASP, 4 runs (97 to 102 atoms): 4,229 to 5,695 s each on 16 vCPUs (AMD EPYC).", "r²SCAN+rVV10 force constants in VASP, 4 runs (97 to 102 atoms): 973 to 2,011 s each on 16 vCPUs (AMD EPYC, Intel Xeon).", "r²SCAN+rVV10 elastic constants in VASP, 6 runs (97 to 102 atoms): 1,584 to 3,689 s each on 16 vCPUs (AMD EPYC, Intel Xeon).", "HSE06 levels in VASP, 4 runs (97 to 102 atoms): 506 to 775 s each on 16 vCPUs (AMD EPYC).", "r²SCAN optical spectrum in VASP, 4 runs (97 to 102 atoms): 1,312 to 2,036 s each on 16 vCPUs (AMD EPYC, Intel Xeon)."]}